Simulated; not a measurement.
{"material": "amorphous Al₅₀Si₃₈Zr₁₂ oxide", "nominal_atomic_percent": {"Al": 18.18, "O": 63.64, "Si": 13.82, "Zr": 4.36}, "how_its_cells_were_made": "The learned potential PET-MAD-S 1.6 cooled 6 melts of about 99 atoms (starting temperature 3700 to 4300 K) at 82 to 94 K/ps, with its pressure corrected to DFT's, to 45% of their starting temperature, and then to 300 K in a few ps. VASP, in r²SCAN+rVV10 without spin, then relaxed each glass's atoms and volume at 0 K. Springs kept the hot anions from pairing. So fast a quench leaves more disorder than a real glass has, and the composition may really crystallise or unmix.", "cell": "Number 1 of 6. One cell's values scatter about the glass's.", "atoms_in_the_cell": {"Al": 18, "O": 63, "Si": 14, "Zr": 4}, "structure": {"method": "A learned potential's quench, last relaxed in r²SCAN+rVV10 by our DFT code.", "cubic_cell_side_angstrom": 10.591, "positions_angstrom": {"Al": [[4.5, 9.71, 0.87], [4.71, 6.47, 1.55], [0.67, 2.99, 0.62], [5.78, 5.35, 9.15], [2.6, 7.08, 3.27], [3.04, 3.83, 9.58], [6.24, 6.64, 4.25], [5.92, 3.78, 0.72], [9.5, 6.57, 7.45], [4.15, 8.18, 5.97], [5.52, 4.04, 3.71], [9.21, 8.92, 6.09], [10.5, 4.13, 6.4], [3.83, 2.0, 1.3], [6.34, 7.59, 7.36], [1.74, 6.24, 0.57], [6.07, 1.3, 2.77], [1.19, 1.47, 2.94]], "O": [[6.31, 2.42, 4.15], [2.5, 8.8, 2.89], [9.89, 4.08, 4.71], [8.78, 4.98, 6.8], [9.34, 3.76, 0.11], [6.88, 3.89, 9.66], [5.35, 5.72, 3.03], [3.09, 7.38, 7.29], [1.61, 4.48, 0.0], [3.8, 9.65, 5.18], [2.94, 10.41, 0.25], [0.41, 5.55, 7.39], [6.76, 3.15, 6.67], [8.94, 2.09, 8.78], [0.56, 7.45, 1.17], [5.25, 7.15, 8.85], [2.34, 2.78, 8.46], [2.69, 0.8, 3.57], [2.65, 7.02, 9.89], [4.03, 0.85, 7.76], [7.01, 7.9, 3.42], [0.11, 1.16, 4.33], [5.65, 7.27, 5.75], [1.76, 4.59, 5.8], [0.92, 6.86, 3.9], [1.15, 9.45, 4.77], [9.07, 9.13, 4.36], [6.54, 5.64, 7.56], [7.35, 1.63, 0.17], [4.04, 3.89, 4.6], [3.96, 5.1, 8.68], [8.38, 1.61, 5.29], [2.14, 2.24, 1.46], [5.98, 9.87, 10.53], [9.52, 7.12, 9.06], [10.05, 5.0, 2.29], [1.57, 3.35, 3.68], [8.55, 10.0, 9.7], [1.45, 0.43, 7.77], [7.41, 4.14, 1.73], [0.61, 1.42, 10.32], [8.99, 8.95, 1.96], [6.57, 0.6, 8.41], [2.95, 6.08, 1.89], [5.38, 5.44, 0.31], [5.99, 0.67, 5.97], [0.74, 10.5, 1.9], [8.04, 7.89, 6.98], [5.3, 9.11, 7.29], [8.48, 6.4, 0.75], [7.17, 0.0, 3.04], [10.42, 2.59, 2.21], [6.8, 5.03, 4.9], [4.69, 8.14, 1.5], [4.33, 3.01, 10.5], [4.77, 0.6, 1.85], [9.63, 10.53, 6.67], [5.19, 2.99, 2.18], [0.45, 9.6, 9.99], [3.28, 7.0, 4.86], [10.47, 2.4, 6.74], [2.61, 2.11, 5.94], [10.42, 7.71, 6.38]], "Si": [[10.57, 3.81, 3.32], [5.41, 0.14, 7.39], [7.1, 0.17, 9.89], [2.6, 9.92, 4.16], [9.91, 1.3, 5.68], [1.34, 0.0, 0.36], [2.59, 3.43, 5.01], [8.15, 2.85, 9.92], [7.24, 4.68, 6.44], [3.65, 6.76, 8.7], [2.58, 1.54, 7.47], [8.75, 4.93, 1.27], [7.91, 9.19, 3.17], [6.88, 1.93, 5.6]], "Zr": [[0.27, 8.71, 3.07], [1.5, 6.64, 5.95], [10.24, 0.52, 8.65], [9.5, 8.12, 0.06]]}}, "density": {"method": "The volume that VASP's r²SCAN+rVV10 gave after the learned potential's quench.", "known_error": "It was 4% from the measured density (root mean square) in 45 oxide glasses and dense films.", "g_per_cm3": 3.15}, "thermal_conductivity": {"method": "Calculated by the harmonic theory of Allen and Feldman, in r²SCAN+rVV10 without spin, by our plane-wave PAW DFT code. That relaxed the cell's atoms again at its volume, to 0.003 eV/Å, and found its force constants by perturbation theory, at 500 eV and Γ. They were interpolated to 4×4×4 wavevectors, with the long-ranged forces of the Born charges. A mode's diffusivity sums its couplings to the others by the heat flux, and we gave that sum's delta function a Gaussian's standard deviation of 1.5 meV, which is four spacings of the lower half of the modes. The modes have Bose–Einstein statistics, and the structure is frozen at every temperature. Anharmonicity, the long free paths of sound waves, any electrons' heat and a film's interfaces are left out.", "known_error": "It usually reads low, and it failed its check on films. For about 55 bulk oxide glasses at room temperature, it gave a median 0.8 of the measured value, and 0.65 to 1.1 for eight in ten. About a quarter of those were measured as diffusivities, which we multiplied by our own heat capacities. For 19 oxide and nitride films the median was 0.8 too, but that range was 0.5 to 1.6, and it predicted the changes between one laboratory's films no better than assuming none. In–Zn and In–Ga–Zn oxides read 0.45 to 0.75, and no oxide of Hf or Zr could be checked. Other temperatures are nearly unchecked, and the cold values can be much lower still, as Si₃N₄'s was at 100 K.", "at_300_k_w_per_m_k": 1.05, "along_x_y_and_z_at_300_k_w_per_m_k": [1.1, 1.05, 0.982], "by_temperature_w_per_m_k": {"100 K": 0.455, "150 K": 0.675, "200 K": 0.838, "250 K": 0.958, "300 K": 1.05, "400 K": 1.16, "500 K": 1.23, "600 K": 1.28}}, "dielectric_response": {"method": "Perturbation theory in r²SCAN+rVV10 by our DFT code, on a shifted 2×2×2 mesh, with the ions' part from the harmonic modes at Γ. One soft mode can dominate that part in a cell.", "known_error": "These weren't themselves checked against measurements. In 356 oxide cells both constants were a median 2% above those of a method in VASP, whose static constant erred by about 25% against measured oxides. That one was 1.6 to 1.8 times too high for five of nine films with much La or Zr, and only 0.4 to 0.6 of the four highest measured constants, those of Nb₂O₅, SrTa₂O₆, LaLuO₃ and a bismuth borate.", "electronic_dielectric_constant": 2.8, "static_dielectric_constant": 7.69, "mean_born_charges_e": {"Al": 2.82, "O": -1.82, "Si": 3.29, "Zr": 4.52}}, "run_times": ["r²SCAN+rVV10 relaxation, perturbation theory with a field and Allen–Feldman sums in our DFT code (99 atoms): 319 s on 16 vCPUs (AMD EPYC)."]}